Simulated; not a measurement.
{"film": "amorphous In–Ga–Zn oxide (In:Ga:Zn = 4:1:1)", "defect": "an oxygen vacancy", "series": "Oxygen vacancies in amorphous In–Ga–Zn oxide (In:Ga:Zn = 4:1:1), from site to site", "method": "Plane-wave PAW DFT in our DFT code, at the one k-point (¼, ¼, ¼) and at the film's own fixed lattice. r²SCAN found the structures, with the middle of a smooth cutoff at 330 eV in the searches and then at 540 eV. HSE06, DD-PBE0 and HISS are single points at those structures, at 510 eV. DD-PBE0 has 1/ε∞ = 0.257 of exact exchange, by the film's calculated ε∞, and HISS is a double range-separated hybrid. An even number of electrons was relaxed without spin, and then tested for a lower magnetic state in r²SCAN, but in the hybrids only at saddles with a narrow gap. \"HSE06, relaxed\" is no single point, but has each structure converged again in HSE06. At each charge DFT relaxed starting structures about the site, and for a full shell that stayed there a learned potential proposed more. The lowest form at the site was taken, which needn't be the lowest in the cell. Where hops were searched, it then settled, step by step, into any lower minimum that it reaches with its electrons kept, either over less than 0.2 eV or, if that minimum is no hop away, by a way no higher than its lowest hop. Values are for the settled form unless they say otherwise. A vacancy lies at that O site of the perfect film which is left over when all O are matched to those by the least movement, so it can move while trapped electrons stay on some of the same metals. An ionised one often settles at another site, and its main level then includes that move. Annealing, which wasn't done, would let an ionised one find lower sites and the glass close up further about it, and so raise its levels. A formation energy has the Fermi level at the conduction edge, counts O from ½O₂ and H from ½H₂ at rest, and has Kumagai and Oba's correction for a charge's images. A level (q/q′) is the Fermi level at which those charges tie. Levels are counted from the same method's conduction edge in the perfect cell, with its atoms at rest, so a negative one is in the gap and a positive one in the band. That edge is at Γ, from a 2×2×2 mesh. Electrons that spread over more than a quarter of the atoms are the band's, and give no value. Atoms' shares and charges, lengths and harmonic wavenumbers are r²SCAN's. A free energy adds the ideal gas and three modes for each atom that comes or goes, and no other change in the film's vibrations or edges. To see whether the glass itself had relaxed, each full shell's form was undone, with any missing O put back in the best of up to 25 holes. A form one hop away wasn't, and may include such a gain. It's the end of one of the lowest few hops, and others may end lower. In, Ga and Zn count as bonded to O within 2.65, 2.35 and 2.5 Å, and to H within 2.45, 2.2 and 2.25. A bond to O is broken or made if it passes that by 0.15 Å on both sides. Coordinates are in Å from the O, the vacant site, the H or the middle of two H.", "film's_making": "The film is modelled by 7 cubic, periodic and stoichiometric cells of 174 atoms, with no surface and no hydrogen of their own. A learned potential cooled each from a melt, at 10 K/ps from 1,900 to 700 K, at no pressure. 1 more of this film's cells was dropped for beginning to crystallise. r²SCAN relaxed the cells to zero pressure, though a cube keeps a shear stress of about 1 GPa, and aged them: it put a vacancy (neutral, and +2) or a proton at each O, or a hydride beside each metal atom, relaxed, undid that and relaxed again, and kept any form that was over 0.04 eV lower with no O–O or metal–metal bond. A wider search can still find lower ones. A sputtered or ALD film isn't made so, and its structure may differ.", "known_errors": "At 34 sites r²SCAN's search was repeated with twice the effort and another seed. Of their 60 forms, 49 kept their energy within 0.05 eV. Seven came out lower, by up to 0.4 eV (about 30% of r²SCAN's gap), and four higher, by up to 0.75. Forms in five compositions were relaxed again in cells eight times as large, in r²SCAN at the lower cutoff and with no new search. Some bare vacancies then gave their electrons to the band, and fell by 0.4 to 1.5 eV (30% of r²SCAN's gap or more), so the small cell can hold forms that a film wouldn't. They were all three neutral ones whose filled level lay within 0.3 eV of the conduction edge, three of 13 from there to 0.7, and seven of nine at +1 within 0.6, but none of 13 deeper forms. With electrons kept at the defect, 39 levels moved by 0.05 eV (root mean square; 4% of that gap), and 81 formation energies by 0.06, but 20 others, in which more than five atoms move over 0.5 Å, by 0.18 (15%). At the same structures, 16 r²SCAN levels differed in VASP by 0.04 eV, and 40 formation energies by 0.07 (root mean squares; 3 and 5% of the gap). From each method's conduction edge, 29 levels lay on average 0.57 eV higher in r²SCAN than in the RPA with G₀W₀'s edge, and 0.40 higher in HSE06 (19 and 14% of G₀W₀'s gap). DD-PBE0's and HISS's differed from the RPA's by 2 and 5% of it (root mean squares), though their gaps are 17% wider. Where the ionised vacancy barely stays at its site, how far it settles depends on the search. ", "lab_check": "We found no measured thermodynamic level or formation energy of this defect in an amorphous film, so those and their trends with composition are unchecked. In crystalline ZnO, each method makes the vacancy deep, with no stable +1 charge, as is observed. Its filled level's depth there was 32% (1.0 eV) less than its absorption peak's energy in HSE06, which misses our bar of 0.8 eV, and 9 to 11% less in DD-PBE0 and HISS. With no bar set, 53 neutral vacancies' filled levels in amorphous InGaZnO₄ were compared with the mean optical depths of states in two sorts of transistor, which were put down to vacancies only by comparison with DFT. On average HSE06's were 17 and 31% too shallow, DD-PBE0's 36 and 13% too deep, and HISS's within 15%. HSE06's gap of amorphous InGaZnO₄ is 21% under measured ones, and DD-PBE0's and HISS's are 8 to 9% over.", "cell": {"atoms": "In48 Ga12 Zn12 O102", "side_Å": 13.24, "film's_density_g/cm³": 6.37}, "site": "cell 7, site 169 (In4), an O that was chosen at random, apart from its cell's others, but its defect then led to a lower form of the cell, in which it needn't be a typical one", "that_O_in_the_perfect_film": {"its_metals_(and_how_many_O_each_has)": "In at 2.14 Å (6 O), In at 2.18 Å (6 O), In at 2.24 Å (5 O), In at 2.40 Å (5 O)", "Bader_charge_e": -1.29, "electron's_potential_energy_over_the_mean_at_O_eV": 0.02, "atoms_within_3.5_Å_xyz": "O 0.00 0.00 0.00; In -1.76 1.07 -0.58; In -0.94 -0.51 1.89; In -0.11 -1.55 -1.61; In 2.25 0.52 -0.65; O -2.14 -0.83 -1.58; O 1.61 -0.62 -2.30; O 2.67 0.36 1.39; O -2.88 0.20 0.99; O -0.54 1.49 2.64; O 0.61 -1.60 2.73; O 0.60 -3.17 -0.40; Ga -0.17 2.90 1.50; O 1.53 2.85 0.85; O -1.20 2.01 -2.42; O -1.95 -2.58 1.07; O -1.69 2.99 0.39"}, "cell's_gap_eV": {"r²SCAN": 1.06, "HSE06": 2.1, "DD-PBE0": 2.86, "HISS": 2.98, "HSE06, relaxed": 2.2}, "calculated_static_permittivity_in_the_correction": 14.0, "charges": [{"charge": "+2", "starting_structures": "26, of which 7 went to another place or bonding", "has_settled_at_another_O_site": {"its_metals_(and_how_many_O_each_has)": "In at 2.16 Å (5 O), In at 2.18 Å (6 O), In at 2.20 Å (6 O), In at 2.25 Å (6 O)", "Bader_charge_e": -1.3, "electron's_potential_energy_over_the_mean_at_O_eV": 0.05}, "from_the_chosen_site_Å": 2.79, "film's_change": {"furthest_move": "O by 2.36 Å", "move_over_0.5_Å": "1 O", "bonds_broken": "2 In–O", "bonds_made": "1 In–O"}, "atoms_within_3.5_Å_xyz": "In 0.37 1.94 0.98; O 1.85 0.54 1.35; In -1.81 -0.70 1.56; In -0.62 1.31 -2.05; O 1.06 -1.90 -1.29; O -1.41 2.18 -0.20; In 2.46 -0.94 -0.07; O -1.83 -0.39 -1.91; O -0.79 0.92 2.42; In -1.10 -2.44 -1.50; O 0.95 2.83 -0.87; O -1.89 -2.47 0.51; O 1.11 0.70 -2.92; O 0.13 -1.78 2.68", "formation_energy_eV": {"r²SCAN": 3.03, "HSE06": 3.1, "DD-PBE0": 3.78, "HISS": 4.15, "HSE06, relaxed": 3.18}, "of_which_the_images'_correction_in_r²SCAN_eV": 0.42, "a_lower_form_one_hop_away": {"hop": "the vacancy moves", "barrier_in_r²SCAN_eV": 0.5, "formation_energy_eV": {"r²SCAN": 1.79, "HSE06": 1.78, "DD-PBE0": 2.45, "HISS": 2.65, "HSE06, relaxed": 1.89}}, "formation_energy_at_the_chosen_site,_before_it_settles_eV": {"r²SCAN": 3.59, "HSE06": 3.75, "DD-PBE0": 4.43, "HISS": 4.86, "HSE06, relaxed": 3.83}}, {"charge": "+1", "starting_structures": "4", "trapped_electrons": {"of_the_highest_filled_level": "In with 5 O has 15% (and gains 0.27 e), In with 5 O has 13% (and gains 0.22 e)", "closest_of_those_metals": "In–In at 3.05 Å, against 3.05 in the perfect film"}, "film's_change": {"furthest_move": "In by 0.35 Å"}, "trapped_electrons'_Kohn–Sham_level_eV": {"r²SCAN": -0.23, "HSE06": -0.61, "DD-PBE0": -1.28, "HISS": -1.03, "HSE06, relaxed": -0.72}, "formation_energy_eV": {"r²SCAN": 3.62, "HSE06": 3.62, "DD-PBE0": 3.99, "HISS": 4.43, "HSE06, relaxed": 3.67}, "of_which_the_images'_correction_in_r²SCAN_eV": 0.12}, {"charge": "0", "starting_structures": "35", "trapped_electrons": {"of_the_highest_filled_level": "In with 3 O has 22% (and gains 0.67 e), In with 5 O has 14% (and gains 0.43 e)", "closest_of_those_metals": "In–In at 2.79 Å, against 3.05 in the perfect film"}, "film's_change": {"furthest_move": "O by 0.76 Å", "move_over_0.5_Å": "1 O", "bonds_broken": "1 In–O", "bonds_made": "1 In–O"}, "atoms_within_3.5_Å_xyz": "In -0.73 -0.38 1.83; In -1.76 0.99 -0.38; In -0.13 -1.67 -1.81; In 2.51 0.42 -0.74; O -2.05 -0.86 -1.50; O 2.44 0.37 1.33; O 1.53 -0.58 -2.29; O -1.12 1.94 -2.25; O 0.59 -3.10 -0.40; O -0.54 1.59 2.73; O 0.68 -1.59 2.72; Ga -0.24 2.98 1.55; O 1.45 2.94 0.89; O -2.06 -2.62 1.01", "trapped_electrons'_Kohn–Sham_level_eV": {"r²SCAN": -0.65, "HSE06": -1.22, "DD-PBE0": -1.92, "HISS": -1.75, "HSE06, relaxed": -1.29}, "formation_energy_eV": {"r²SCAN": 3.6, "HSE06": 3.35, "DD-PBE0": 3.38, "HISS": 3.78, "HSE06, relaxed": 3.35}, "a_lower_form_one_hop_away": {"hop": "the vacancy moves", "barrier_in_r²SCAN_eV": 1.83, "formation_energy_eV": {"r²SCAN": 3.11, "HSE06": 2.91, "DD-PBE0": 2.93, "HISS": 3.33, "HSE06, relaxed": 2.9}}}], "level_(+2/0)_from_the_conduction_edge_eV": {"r²SCAN": 0.28, "HSE06": 0.13, "DD-PBE0": -0.2, "HISS": -0.19, "HSE06, relaxed": 0.09}, "that_level_with_the_lower_forms_one_hop_away_eV": {"r²SCAN": 0.66, "HSE06": 0.56, "DD-PBE0": 0.24, "HISS": 0.34, "HSE06, relaxed": 0.51}, "stable_charge_at_the_conduction_edge,_before_any_hop": {"r²SCAN": "+2", "HSE06": "+2", "DD-PBE0": "0", "HISS": "0", "HSE06, relaxed": "+2"}, "those_methods_agree_on_it": false, "levels_with_every_charge_at_the_chosen_site_eV": {"(+2/0)": {"r²SCAN": 0.0, "HSE06": -0.2, "DD-PBE0": -0.53, "HISS": -0.54, "HSE06, relaxed": -0.24}, "(+2/+1)": {"r²SCAN": 0.02, "HSE06": -0.12, "DD-PBE0": -0.44, "HISS": -0.42, "HSE06, relaxed": -0.16}, "(+1/0)": {"r²SCAN": -0.02, "HSE06": -0.27, "DD-PBE0": -0.61, "HISS": -0.66, "HSE06, relaxed": -0.32}}, "correlation_energy_U_there,_the_second_electron's_level_less_the_first's_eV": {"r²SCAN": -0.04, "HSE06": -0.15, "DD-PBE0": -0.17, "HISS": -0.23, "HSE06, relaxed": -0.16}, "notes": ["Adding this defect and undoing it lowered the cell by 0.28 eV in r²SCAN, so the search began again from the lower cell, in which the chosen O may have moved, and all values are counted from that.", "At charge +1, in r²SCAN, the highest filled level lies over the conduction edge or within 0.6 eV of it, so in a larger cell the band may take its electrons.", "In DD-PBE0 and HISS, the other charge is the stable one after that hop."], "note_on_the_runs": "A run of rough relaxations has up to four, with the time of all and the steps of the longest.", "run_times": ["rough r²SCAN relaxations of a search, in our DFT code, 55 runs (173 to 174 atoms): 44 to 939 s each on 8 vCPUs (AMD EPYC).", "relaxations with a learned potential, and not DFT, 4 runs (173 atoms): 7 to 8 s each on one shared H100.", "r²SCAN relaxation and single point, in our DFT code, 6 runs (173 to 174 atoms): 172 to 404 s each on 8 vCPUs (AMD EPYC).", "single points in HSE06, DD-PBE0, HISS, with the search for lower states, in our DFT code, 5 runs (173 to 174 atoms): 42 to 173 s each on one H200.", "HSE06 relaxation and single point, in our DFT code, 5 runs (173 to 174 atoms): 21 to 73 s each on one H200.", "rough r²SCAN relaxations of a search, in our DFT code (173 atoms): 197 s on 4 vCPUs (AMD EPYC).", "the molecule O₂ in each method, in our DFT code (2 atoms): 58 s on one H200.", "r²SCAN force constants by finite differences, in our DFT code (174 atoms): 293 s on 8 vCPUs (AMD EPYC).", "rough r²SCAN relaxations of a search, in our DFT code (174 atoms): 11 s on one H200.", "single points in r²SCAN, HSE06, DD-PBE0, HISS, with the search for lower states, in our DFT code (174 atoms): 132 s on one H200.", "single points in HSE06, with the search for lower states, in our DFT code (174 atoms): 48 s on one H200.", "r²SCAN relaxation and single point, in our DFT code (174 atoms): 15 s on one H200."]}